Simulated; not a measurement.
{"formula": "CoAs", "space_group": "Pnma", "property": "magnetocrystalline anisotropy and orbital moments", "method": {"name": "r²SCAN with spin–orbit coupling, in the projected form, by second variation, summed by tetrahedra, without the spins' canting", "program": "dft", "known_error": "On 20 ferromagnetic metals in our tests, given their measured structures and orders, it had the measured easy direction for 16 and the anisotropy constant within a factor of two for 10, but another order can reverse its sign. r²SCAN has no unique form for spins that can tilt. On 60 random magnets with small cells, in the DFT code but with smearing, older PAW data and coarser k-meshes, the spin–orbit part in its multicollinear form, which we trust less, differed from the projected form's by a median of 21%, and had the other sign for 6."}, "notes": ["The anisotropy is for 0 K, and includes the dipolar energy. We haven't tested the orbital moments against measurements.", "The remaining notes are on the crystal's structure and ground state.", "r²SCAN puts the magnetic metals Cr, Fe and Co too low in energy beside many of their compounds, so one that has been made can seem unstable, most of all where that element is among its competing phases.", "r²SCAN can give a metal moments that are too large, or that the real one lacks, and can choose the wrong order."], "structure": {"cell": {"a": 5.218, "b": 3.455, "c": 5.861}, "sites": [["Co", "4c", -0.0014, 0.25, 0.2055], ["As", "4c", 0.2034, 0.25, 0.5856]], "relaxed_in": "r²SCAN", "starting_structure": "a measured one from the Crystallography Open Database"}, "values": {"anisotropy_constant_MJ_per_m3": 0.031, "anisotropy_energy_meV_per_magnetic_atom": 0.0051, "easy_axis": "b", "hard_axis": "c", "direction_is_clear_of_the_k_point_error": true, "spin_magnetisation_T": 0.16, "orbital_moments_μB": {"spins along b": {"Co": 0.008}, "spins along a": {"Co": 0.011}}}, "ground_state": {"method": "r²SCAN", "program": "dft", "energy_above_hull_meV_per_atom": 17, "magnetic_order": "ferromagnetic"}, "notes_on_the_results": {"notes": ["Spin–orbit coupling is added to the collinear state by second variation. In r²SCAN the spin moments within atomic spheres are Co 0.39 μB.", "The easiest direction is b. Spins along a cost 0.0051 meV per magnetic atom more, and along c, the hardest, 0.0101. The barrier between the first two is K = 0.0310 MJ/m³, to within about 0.0067 from the k-points and how they are summed.", "In meV per magnetic atom, the energy along a less that along b is made of +0.0050 from spin–orbit coupling in second variation with smearing, +0.0006 from removing the smearing and −0.0004 from the dipolar fields between the atoms (without a sample's shape). Half the change in each element's spin–orbit energy is Co +0.0026, As +0.0015. That splits what two elements cause together equally between them, and would add up to the first part if second order were exact.", "Orbital moments are means over a site's atoms, projected on orthogonalised (Löwdin) atomic orbitals, in second variation, and positive where parallel to the atom's spin.", "The anisotropy field 2|K|/M would be 0.50 T and the hardness 1.27, but no field, magnetic hardness or energy product is given as a value where μ₀M is under 0.2 T.", "The dipolar part is summed over the spin density of the run without spin–orbit coupling. It leaves out each atom's field on itself, taking an atom to be all the points that lie nearest to it.", "In its projected form, r²SCAN sees the spin density only along the direction that is being tested, so a tilt of the spins away from that direction has no exchange field. Symmetry lets the spins cant when they lie along some of these directions. The projected form leaves out the energy of that canting, which can exceed the whole anisotropy, and reverse its sign.", "The finest k-mesh has 3,456 points. The directions' energies are summed on it by tetrahedra, which have no smearing but converge more slowly with the k-mesh. The density, the spin and orbital moments and the elements' shares have a Gaussian smearing of 0.1 eV. The PAW data and the cutoff, of 561 eV, are the defaults of the DFT code."]}, "run_times": {"this_property": ["r²SCAN single point (8 atoms, 432 k-points, spin-polarised): 24 s on 4 vCPUs (Intel Xeon).", "NumPy and SciPy, dipolar sum over the spin density: 3 s on 4 vCPUs (Intel Xeon).", "r²SCAN single point with force-theorem magnetic anisotropy, continued from the converged state (8 atoms, 432 k-points, 3,456-point k-mesh for the non-self-consistent bands, spin-polarised): 4.0 min on 4 vCPUs (Intel Xeon).", "Together these used 18 vCPU-minutes."]}}